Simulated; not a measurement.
{"formula": "MgGa2SiAs4", "space_group": "I-42m", "property": "point defect", "of": {"defect": "O on As's site"}, "method": {"name": "r²SCAN supercell at one k-point, searched from several starting structures in PBEsol, corrected for its size, and set against HSE06's band edges", "program": "VASP 6.6.1, with our DFT code for the band edges and the permittivity, and pydefect 0.10.1 for the correction", "known_error": "Twenty donors' levels were 0.15 eV from measured ones on average, but the seven deeper than 0.1 eV were 0.4 off and the worst 1.4; formation energies were 0.5 eV off for Schottky and Frenkel pairs, nearly all in halides, and a like calculation of neutral oxygen vacancies was 0.8 eV off."}, "notes": ["O₂ is taken as no richer than at 1000 K and 1 bar, and all else is at 0 K.", "Only the nearest neighbours are listed, so longer bonds may be left out.", "The remaining notes are on the crystal's structure and ground state.", "The gap in r²SCAN is typically 20 to 30% too narrow, by our tests."], "caution": "Some of these results are doubtful; see the notes after them.", "structure": {"cell": {"a": 5.769, "c": 11.111}, "sites": [["Mg", "2a", 0, 0, 0], ["Ga", "4d", 0, 0.5, 0.25], ["Si", "2b", 0, 0, 0.5], ["As", "8i", 0.2341, 0.2341, 0.3751]], "relaxed_in": "r²SCAN", "starting_structure": "a calculated one from the Alexandria database"}, "values": {"host_band_gap_eV": 1.55, "stable_charges": [1, -1], "further_charges_may_be_stable": true, "transition_levels": [{"charges": "+1/-1", "above_valence_band_eV": 1.15, "below_conduction_band_eV": 0.4}], "formation_energy_with_fermi_level_at_valence_band_top_eV": {"+1": 1.78, "-1": 4.07, "-2": 5.93}, "formation_energy_with_fermi_level_in_mid_gap_eV": 2.55, "growth_for_these_energies": {"favours_the_defect": "most", "chemical_potentials_from_elements_at_0_K_eV": {"O": -4.79, "As": -0.25}, "in_equilibrium_with": ["the phases into which the crystal would decompose, in its place", "elemental Si", "solid MgSiAs₂ from the Materials Project", "solid Mg₂SiO₄ from the Materials Project"]}}, "ground_state": {"method": "r²SCAN", "program": "our DFT code", "energy_above_hull_meV_per_atom": 14, "magnetic_order": "none"}, "notes_on_the_results": {"notes": ["Charges from +1 to −3 were calculated, in a supercell of 48 atoms whose images lie 10.7 Å apart. There, at one mean-value k-point, away from Γ, VASP relaxed 19 defect structures with PBEsol, and then, with r²SCAN, the best at each charge that the defect held. A relaxation stops, often at its first step in the second functional, once it is predicted to gain under 4 meV more in the first or 8 meV in the second, and that gain is counted. One that runs out of steps may have up to 50 meV left. The size correction (after Kumagai and Oba) uses a static permittivity of 12.5.", "Aligned by the mean electrostatic potential, HSE06's valence-band top lies 0.19 eV below r²SCAN's, and its conduction-band bottom 0.19 eV above r²SCAN's, whose gap is 1.18 eV with the supercell's settings. Unless it is said below, a deep level stays put while those edges move, so its depth changes by that edge's shift.", "The level (+1/−1) takes more than one electron at once, but there the charge 0 lies 0.02 eV higher with its electron self-trapped (and its self-interaction taken out), so near that a negative U isn't shown.", "At a charge of +1, it has 1 Si at 1.63 Å and 1 Mg at 1.94 Å, where As had 1 Si at 2.36 Å, 2 Ga at 2.47 Å and 1 Mg at 2.58 Å (of which 2 Ga are now 3.29 to 3.37 Å away), and lies 0.6 Å off the site. At a charge of −1, it has 1 Si at 1.68 Å, 1 Mg at 2.07 Å and 1 Ga at 2.09 Å, where As had 1 Si at 2.36 Å, 2 Ga at 2.47 Å and 1 Mg at 2.58 Å (of which 1 Ga is now 3.15 Å away), and lies 0.9 Å off the site, and one Mg atom has moved 0.9 Å towards the defect's site.", "These energies put the crystal 14 meV per atom above its competing phases of other formulas, which is within the functional's error, so it is taken as level with them, which narrows the chemical potentials' range or fixes them.", "The following capture's numbers are only for information, and aren't settled, since one of its two states is never stable. At a charge of 0 the defect can capture a hole from the valence-band top, which frees 1.16 eV. The atoms then move, by 4.6 amu^½ Å in mass-weighted distance, and give 0.51 eV to phonons, so the emission peaks at 0.66 eV. Of that relaxation, 0.05 eV is the correction for the cell's size, mostly for the ions' polarisation beyond it. The motion and its forces are only those within the cell. By the forces that set off that motion, the phonons' mean energy is 23 meV, and so the Huang–Rhys factor is 22. That makes the band 0.25 eV wide at half its height in the cold, and 0.39 eV at 300 K. The two states' parabolas cross 0.21 eV up, which is the classical barrier to capture without light. Any error in HSE06's gap passes into these energies. This capture is at the level (+1/0), 1.16 eV above the valence-band top and 0.39 eV below the conduction-band bottom. That isn't among the levels above, since the state at a charge of 0 misses being stable by 0.02 eV where it comes nearest. In that state the electron traps itself. 36% of its orbital is on one Ga, with 24% in all on three As and 7% on one O nearby. The Ga's 3 bonds to As, of 2.40 to 2.43 Å, lengthen by 0.08 Å. The Ga moves 0.51 Å relative to those neighbours.", "With the Fermi level at the valence-band top, the formation energy is 2.94 eV at a charge of 0 and 8.52 eV at −3. By these runs those charges are never stable, and in a larger cell the defect may not keep −3."]}, "run_times": {"this_property": ["Our DFT code, r²SCAN single point (8 atoms, 75 k-points): 7 s on 4 vCPUs (AMD EPYC).", "Our DFT code, HSE06 single point with band energies (8 atoms, 75 k-points, bands at 2 k-points): 46 s on 16 vCPUs (AMD EPYC).", "Our DFT code, r²SCAN single point with band energies (8 atoms, 5×5×5 k-mesh, bands at 4 k-points): 8 s on 4 vCPUs (AMD EPYC).", "Our DFT code, r²SCAN DFPT Γ-point phonons, permittivity and Born charges with their ground state (8 atoms, 147 k-points, 8×8×8 k-mesh for the density and further k-points of its own for the field's response): 46 s on 16 vCPUs (AMD EPYC).", "pydefect, finite-size charge corrections, 23 runs: 1 to 3 s each on 4 vCPUs (AMD EPYC), summing to 46 s.", "Its runs, timed or not, include those on the perfect crystal, and any on an element, but not those behind its hull of competing phases."]}}